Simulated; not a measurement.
{"formula": "NpPuO4", "space_group": "R-3m", "property": "refractive index and optical absorption", "method": {"name": "r²SCAN by independent particles, moved to HSE06's gap, without excitons, local fields, phonons or spin–orbit coupling", "program": "dft", "known_error": "We have no test on magnets, and in our tests on 54 other crystals with direct gaps over 1.2 eV, it missed the refractive index measured below the gap by 3% on average."}, "notes": ["Spin–orbit coupling, which is left out, splits a partly filled f shell, and may change the gap and this spectrum markedly.", "The onsets share the error of HSE06's gap. In our tests on four magnetic dioxides of actinides, HSE06 missed the measured gap by 0.3 eV on average.", "Coordinates of k are in the reciprocal axes of the conventional cell.", "The remaining notes are on the crystal's structure and ground state.", "A partly filled 5f shell has several states in r²SCAN, and a calculation can end in one that is up to 0.1 eV per atom above the lowest, with another gap and another ranking of the magnetic orders.", "The ground state's moments on neptunium and plutonium are the spins alone, without the orbital moments that spin–orbit coupling brings. The real moments on neptunium and plutonium, and their order, may be quite different, or they may vanish.", "r²SCAN puts the filled 5f levels of neptunium and plutonium too high and the empty ones too low, so the real gap may be much wider than r²SCAN's, as it was by 1.5 to 2 eV in our tests of three dioxides.", "r²SCAN can choose the wrong magnetic order, or give one to a crystal that really has none."], "caution": "Some of these results are doubtful; see the notes after them.", "values": {"refractive_index_at_long_wavelengths": 2.37, "electronic_permittivity": 5.62, "refractive_index_at_589_nm": 2.53, "refractive_index_at_589_nm_by_polarisation": {"across c": 2.6, "along c": 2.36}, "birefringence_at_long_wavelengths": 0.155, "birefringence_at_589_nm": 0.242, "abbe_number": null, "onset_of_direct_absorption_at_1_per_μm_eV": 2.88, "onset_above_band_gap_eV": 0.57, "onset_of_direct_absorption_at_10_per_μm_eV": 2.93, "direct_absorption_at_589_nm_per_μm": 0, "efficiency_of_an_ideal_solar_cell_0.5_μm_thick_by_direct_absorption_percent": 4.6}, "structure": {"cell": {"a": 3.802, "c": 19.002}, "sites": [["Np", "3a", 0, 0, 0], ["Pu", "3b", 0, 0, 0.5], ["O", "6c", 0, 0, 0.1263], ["O", "6c", 0, 0, 0.3746]], "relaxed_in": "r²SCAN", "starting_structure": "a calculated one from the Alexandria database"}, "ground_state": {"method": "r²SCAN", "program": "dft", "energy_above_hull_meV_per_atom": 0, "magnetic_order": "ferrimagnetic"}, "notes_on_the_results": {"notes": ["Every transition is moved up by 1.69 eV, which makes the least direct gap 2.88 eV, as in HSE06. The band gap in HSE06 is 2.31 eV, and without a phonon or the flip of a spin nothing is absorbed between the two.", "The transition across r²SCAN's least direct gap, at the zone-boundary point k = (0.5, 0, 0.5), is forbidden or nearly so: its Kane energy 2|p|²/m is under 0.01 eV. No transition at that point up to 3.0 eV higher has a mean Kane energy of 1 eV. But absorption is strong just above that gap, so the transition across the least direct gap doesn't describe the edge.", "The polarisations' onsets lie close together: their spread, from where one reaches 1 per μm to where all do, is 0.02 eV.", "Up to 10 eV, the mean ε₂, smoothed by 0.1 eV, has peaks of 3.8 at 3.1 eV, 4.6 at 3.8 eV, 2.9 at 4.8 eV and 5.6 at 7.8 eV.", "The mean index rises by 0.1923 from 656 to 486 nm, for an Abbe number of 7.9, which doesn't count, since with the flip of a spin the crystal could absorb some of that light across its band gap.", "Sunlight (AM1.5G) offers 8.7 mA/cm² above the band gap of 2.31 eV, of which a film 500 nm thick on a mirror, with no reflection at its front, absorbs 2.5 by direct transitions. With only the radiative loss of a perfect absorber with that gap, a film's efficiency would be 4.6%. That is as uncertain as the absorption near the edge.", "The shift exceeds the gap that it corrects, so the strength of the absorption near the edge is uncertain. Where that absorption is strong, the index is uncertain too, even at long wavelengths. In a magnet one shift for all transitions is crude, and those within an ion's own shell, which colour many such crystals, are missing. With Np and Pu, spin–orbit coupling could lower the edge by anything from almost nothing to about 1.2 eV, and no value from this spectrum is corrected for that. If p, d or f levels of Np and Pu form a band edge, spin–orbit coupling mixes them, which can brighten a weak or forbidden transition, though not one that parity forbids. r²SCAN misplaces the f levels of Np and Pu, so the transitions from or to them are unreliable."]}, "run_times": {"this_property": ["HSE06 single point with band energies, 2 runs (6 atoms, 108 k-points, bands at 4 k-points, spin-polarised): 57 s to 1.9 min each on 16 vCPUs (Intel Xeon).", "PBEsol+U single point, 2 runs (6 atoms, 32 k-points, spin-polarised): 6 to 37 s each on 4 vCPUs (Intel Xeon).", "PBEsol+U search for the lowest filling of the orbitals (6 atoms, 32 k-points, spin-polarised, light settings): 34 s on 4 vCPUs (Intel Xeon).", "r²SCAN single point with independent-particle optics, 2 runs (6 atoms, 256 k-points, spin-polarised): 2.7 min (1 k-point for the optics, 33 empty bands) and 11 min (43 empty bands, k·p interpolation between the k-points) on 4 vCPUs (Intel Xeon).", "Together these used 1.8 vCPU-hours."]}}